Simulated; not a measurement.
{"formula": "C32H20Cl4Cu2N2O8", "space_group": "C2/m", "property": "Bader charges", "method": {"name": "r²SCAN+rVV10, with Bader's analysis of the density", "program": "our DFT code", "known_error": "In our tests on over 100 crystals, our DFT code's and VASP's mean charges of an element differed by 0.01 e in the median, and by about 0.3 e at most, in perchlorates, where our DFT code's match a calculation with all the electrons."}, "notes": ["Sites are numbered by element in the order of the structure's list, and are given only where an element's atoms differ by 0.05 e or more.", "A Bader charge is not an oxidation state: in a salt it's usually smaller, and in an alloy it also counts how the atoms share the space.", "Our own script averages the atoms' charges, and gives any maximum of the density on a bond between two like atoms of a non-metal or metalloid to those atoms.", "The remaining notes are on the crystal's structure and ground state.", "r²SCAN binds monovalent Cu in oxides too weakly against divalent Cu and the metal, by about 0.1 eV for each Cu atom in our test against measurement. So it makes Cu₂O unstable against CuO and Cu, though the real one is stable. r²SCAN binds monovalent Cu in halides too weakly against divalent Cu and the metal, by 0.3 to 0.5 eV for each Cu atom in our tests against measurement. So it makes the real CuCl, CuBr and CuI unstable, and halides with less Cu too stable.", "Without a U, the gap in r²SCAN+rVV10 of a compound with moments on an open d shell can be several times too narrow.", "r²SCAN+rVV10 can choose the wrong magnetic order, or give one to a crystal that really has none."], "values": {"mean_charges_e": {"N": -1.3, "H": 0.1, "Cu": 1.2, "C": 0.28, "O": -1.21, "Cl": -0.25}, "charges_of_unlike_sites_e": {"C1": 0.02, "C2": -0.02, "C3": 1.68, "C4": 0.02, "C5": -0.01, "C6": 1.69, "C7": 0.01, "C8": 0.57, "C9": -0.02, "C10": 0.01, "C11": -0.02}, "mean_basin_volumes_Å3": {"N": 13.0, "H": 6.2, "Cu": 9.1, "C": 10.2, "O": 15.1, "Cl": 29.5}}, "structure": {"cell": {"a": 16.185, "b": 9.658, "c": 12.18, "beta": 122.84}, "sites": [["N", "4g", 0, 0.1432, 0], ["H", "8j", 0.0242, 0.2227, 0.7535], ["H", "8j", 0.1179, 0.2785, 0.4049], ["H", "8j", 0.1513, 0.1311, 0.1202], ["H", "8j", 0.1467, 0.2777, 0.6268], ["H", "8j", 0.2059, 0.2216, 0.878], ["Cu", "4g", 0, 0.3682, 0], ["C", "4i", 0.0142, 0, 0.739], ["C", "4i", 0.2172, 0, 0.8817], ["C", "4i", 0.3255, 0, 0.9435], ["C", "4i", 0.3554, 0, 0.364], ["C", "4i", 0.3896, 0, 0.6122], ["C", "4i", 0.4246, 0, 0.7536], ["C", "8j", 0.0639, 0.1258, 0.7773], ["C", "8j", 0.0838, 0.0718, 0.0666], ["C", "8j", 0.1227, 0.3753, 0.4528], ["C", "8j", 0.1396, 0.3743, 0.5772], ["C", "8j", 0.1658, 0.1248, 0.8487], ["O", "8j", 0.0599, 0.3836, 0.191], ["O", "8j", 0.1326, 0.3834, 0.0343], ["Cl", "4i", 0.1138, 0, 0.3599], ["Cl", "4i", 0.3438, 0, 0.2136]], "relaxed_in": "r²SCAN+rVV10", "starting_structure": "a measured one from the Crystallography Open Database"}, "ground_state": {"method": "r²SCAN+rVV10", "program": "our DFT code", "energy_above_hull_meV_per_atom": 265, "magnetic_order": "antiferromagnetic"}, "notes_on_the_results": {"notes": ["The basins leave out 8% of the cell, where the density is under 0.001 electrons per bohr³."]}, "run_times": {"this_property": ["Our DFT code, r²SCAN+rVV10 single point with Bader charges (68 atoms, 48 k-points, spin-polarised): 2.1 min on 16 vCPUs (AMD EPYC)."]}}